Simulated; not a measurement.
{"material": "amorphous Mg₀.₉Nb₀.₁O₁.₁₅ on GaN", "family": "amorphous insulators on GaN and silicon carbide", "design": {"channel": "GaN", "host": "Mg", "guest": "Nb", "share": 0.1, "nitrogen": 0}, "what": "one cell of amorphous Mg₀.₉Nb₀.₁O₁.₁₅", "formula": "Mg52Nb6O67", "method": "Quenched from the melt with the learned potential PET-MAD, which also gave the vibrations, and relaxed with its cell in r²SCAN (our DFT code). The gap with vibrations is from one snapshot, so its difference from the gap at rest is noisy. A gap is at Γ. It passes over one filled level for every 20 anions, and up to as many empty ones that are spread over fewer than ten atoms. The optical permittivity is from r²SCAN in VASP.", "check_against_measurements": {"summary": "Barriers for holes were compared with 18 photoemission values from three groups, mostly of simple oxides on GaN. A change of insulator within one group's values was 0.63 eV off, against 1.03 eV for predicting no change, but among the metal oxides alone it was hardly better than predicting no change. Barriers for electrons failed the same check (1.6 eV off, no better than no change), and oxynitrides, the interface's own dipole and the other properties are unchecked.", "properties": {"barrier for holes": {"bar": "missed, with an error in a change of 0.63 eV, where 0.5 was allowed and predicting no change gives 1.03", "least_change_taken_as_resolved": "0.65 eV"}}, "failed": {"barrier for electrons": "an error in a change of 1.63 eV, against a bar of 0.50 and 1.60 for predicting no change"}}, "known_limit": "Against 12 measured cases on GaN and SiC, ten of this method's conduction edges were within about 0.8 eV, as often high as low. MgO's was about 3 eV too low, and that of an oxide of Al and Ti 1.5 eV too high. So a change in the barrier for electrons between insulators was no better than predicting none.", "caveats": ["By our own rule, a cell is partly crystallised if its cations' strongest Bragg peak is over half a perfect crystal's. Glassy ones have 0.15 to 0.4 of it, and some lie between.", "The hybrid's gaps of these glasses can miss those of real films by about 2 eV either way. Silica's is 9.9 eV against a measured 8.9 (Afanas'ev and Stesmans, 2000), and MgO's barriers on GaN are 2.3 eV for holes and 0.1 for electrons, against a measured 1.2 and 2.8 (Supardan and colleagues, 2019)."], "quench_ps": 13.8, "partly_crystallised": false, "density_g_cm3": 3.245, "optical_permittivity_zz": 3.119, "gap_ev": {"r2scan": 3.677, "hse06": 4.651, "dielectric_dependent_pbe0": 6.048, "dielectric_dependent_pbe0_with_vibrations": 5.671}, "cations": {"Mg": {"anions_around": 4.558, "median_bond_angstrom": 2.019}, "Nb": {"anions_around": 5.167, "median_bond_angstrom": 1.934}}, "largest_force_left_ev_angstrom": 0.052, "structure_from_learned_potential": {"lattice_angstrom": [[11.393, 0.0, 0.0], [0.0, 11.393, 0.0], [0.0, 0.0, 11.393]], "sites_fractional": [["Mg", 0.2165, 0.2898, 0.7295], ["O", 0.3806, 0.69, 0.2198], ["Mg", 0.8071, 0.6054, 0.2394], ["O", 0.8077, 0.432, 0.8761], ["Mg", 0.6827, 0.375, 0.2499], ["O", 0.1507, 0.6072, 0.8239], ["O", 0.7739, 0.4923, 0.1026], ["Mg", 0.4263, 0.917, 0.4708], ["Mg", 0.0139, 0.1525, 0.0314], ["O", 0.6505, 0.6405, 0.9611], ["O", 0.5476, 0.1754, 0.6476], ["O", 0.5369, 0.8597, 0.356], ["Mg", 0.3421, 0.6513, 0.4621], ["Mg", 0.7542, 0.7938, 0.7661], ["O", 0.7373, 0.9321, 0.0404], ["Mg", 0.4961, 0.1934, 0.3074], ["O", 0.4846, 0.8582, 0.0693], ["Mg", 0.4076, 0.1703, 0.5495], ["O", 0.3646, 0.7775, 0.8628], ["Mg", 0.5826, 0.554, 0.818], ["O", 0.2853, 0.9621, 0.2249], ["O", 0.4571, 0.9419, 0.6356], ["O", 0.7604, 0.0101, 0.2743], ["Mg", 0.6978, 0.8975, 0.3894], ["O", 0.8379, 0.6453, 0.803], ["O", 0.8564, 0.7863, 0.3845], ["Mg", 0.0906, 0.4978, 0.6183], ["Nb", 0.8951, 0.7139, 0.532], ["O", 0.4401, 0.3367, 0.5027], ["O", 0.1943, 0.3855, 0.8895], ["O", 0.8549, 0.8346, 0.6283], ["Mg", 0.3341, 0.5238, 0.1969], ["Mg", 0.9031, 0.2369, 0.6541], ["O", 0.0211, 0.4606, 0.4551], ["O", 0.1626, 0.1976, 0.4181], ["O", 0.8775, 0.7359, 0.0442], ["Mg", 0.1631, 0.8147, 0.5693], ["Mg", 0.6196, 0.0242, 0.6386], ["O", 0.9883, 0.3851, 0.7072], ["O", 0.3374, 0.5538, 0.0089], ["Mg", 0.4636, 0.4514, 0.3789], ["O", 0.4156, 0.0769, 0.4069], ["Mg", 0.5036, 0.8369, 0.7639], ["Mg", 0.2587, 0.348, 0.4417], ["O", 0.5939, 0.1276, 0.9272], ["Nb", 0.2942, 0.6524, 0.778], ["Mg", 0.2676, 0.803, 0.2837], ["O", 0.1705, 0.4558, 0.1564], ["Mg", 0.164, 0.5362, 0.992], ["O", 0.6029, 0.4568, 0.6689], ["Mg", 0.4624, 0.9472, 0.2244], ["O", 0.9716, 0.5823, 0.2271], ["Mg", 0.602, 0.5164, 0.0722], ["Mg", 0.2712, 0.113, 0.312], ["Nb", 0.8832, 0.3792, 0.423], ["O", 0.3694, 0.0234, 0.8692], ["O", 0.2836, 0.5123, 0.3723], ["O", 0.0791, 0.0015, 0.9584], ["O", 0.2625, 0.1415, 0.6433], ["O", 0.5085, 0.6064, 0.4479], ["O", 0.3635, 0.2773, 0.036], ["Mg", 0.0168, 0.8625, 0.3416], ["Mg", 0.8105, 0.865, 0.1906], ["O", 0.5288, 0.4761, 0.2214], ["O", 0.6007, 0.7044, 0.7187], ["O", 0.4059, 0.5307, 0.787], ["Mg", 0.7044, 0.0882, 0.1309], ["Mg", 0.5388, 0.6951, 0.296], ["O", 0.9839, 0.8999, 0.1743], ["O", 0.6907, 0.7315, 0.2129], ["O", 0.189, 0.7945, 0.0493], ["Mg", 0.0264, 0.1917, 0.3159], ["Mg", 0.2276, 0.8969, 0.9064], ["O", 0.3853, 0.3029, 0.7864], ["Mg", 0.6394, 0.7882, 0.0531], ["Mg", 0.756, 0.1319, 0.3956], ["Mg", 0.1121, 0.5605, 0.3236], ["O", 0.925, 0.3229, 0.2685], ["O", 0.6446, 0.9333, 0.7926], ["O", 0.8724, 0.9298, 0.8399], ["O", 0.6878, 0.2641, 0.1237], ["Mg", 0.8991, 0.9965, 0.5654], ["O", 0.0505, 0.9393, 0.489], ["O", 0.7784, 0.1438, 0.7481], ["Mg", 0.4809, 0.011, 0.9983], ["Mg", 0.8042, 0.3176, 0.0112], ["O", 0.8404, 0.1274, 0.9948], ["Mg", 0.62, 0.3105, 0.5604], ["Mg", 0.1227, 0.0962, 0.548], ["O", 0.9094, 0.1948, 0.4524], ["O", 0.5358, 0.4116, 0.9518], ["Nb", 0.7497, 0.0502, 0.8743], ["Mg", 0.2306, 0.2898, 0.1511], ["O", 0.9943, 0.5432, 0.9856], ["O", 0.7956, 0.3482, 0.5697], ["O", 0.6426, 0.2606, 0.3794], ["O", 0.174, 0.8935, 0.7342], ["O", 0.5198, 0.0965, 0.1556], ["O", 0.2379, 0.4111, 0.6116], ["O", 0.293, 0.8173, 0.4521], ["O", 0.3438, 0.279, 0.2817], ["Mg", 0.5374, 0.2476, 0.051], ["Mg", 0.0317, 0.9832, 0.7881], ["Mg", 0.3112, 0.9954, 0.7114], ["O", 0.2825, 0.6745, 0.6217], ["Mg", 0.4757, 0.1585, 0.8019], ["O", 0.9786, 0.3135, 0.0171], ["Nb", 0.3661, 0.3977, 0.926], ["O", 0.0487, 0.6722, 0.5666], ["O", 0.0004, 0.0979, 0.6682], ["O", 0.1215, 0.1473, 0.1727], ["O", 0.1182, 0.734, 0.3007], ["O", 0.7925, 0.5966, 0.5689], ["Mg", 0.8049, 0.4683, 0.7031], ["Mg", 0.9234, 0.9028, 0.0009], ["O", 0.733, 0.0086, 0.5149], ["Mg", 0.6146, 0.6047, 0.5795], ["Mg", 0.4168, 0.417, 0.6527], ["Mg", 0.359, 0.7386, 0.0526], ["Mg", 0.9879, 0.4353, 0.1412], ["Mg", 0.0399, 0.722, 0.1413], ["Mg", 0.144, 0.9664, 0.1253], ["Mg", 0.0034, 0.4027, 0.8749], ["Nb", 0.8349, 0.5932, 0.9576], ["O", 0.7704, 0.4804, 0.3579]]}, "structure_after_r2scan": {"lattice_angstrom": [[11.229, -0.025, -0.03], [-0.025, 11.301, -0.085], [-0.03, -0.085, 11.667]], "sites_fractional": [["Mg", 0.2044, 0.3016, 0.7238], ["O", 0.3834, 0.6902, 0.2156], ["Mg", 0.8038, 0.6008, 0.2368], ["O", 0.8206, 0.4254, 0.8693], ["Mg", 0.6842, 0.3728, 0.25], ["O", 0.1494, 0.6101, 0.8232], ["O", 0.7729, 0.4919, 0.0935], ["Mg", 0.424, 0.9181, 0.4686], ["Mg", 0.0177, 0.1501, 0.0344], ["O", 0.6421, 0.6376, 0.9643], ["O", 0.5543, 0.1803, 0.649], ["O", 0.5353, 0.8587, 0.3549], ["Mg", 0.3403, 0.6468, 0.4686], ["Mg", 0.7503, 0.7996, 0.7649], ["O", 0.7328, 0.9291, 0.0418], ["Mg", 0.4979, 0.1914, 0.3101], ["O", 0.4803, 0.8591, 0.0668], ["Mg", 0.4089, 0.1696, 0.5526], ["O", 0.3602, 0.7739, 0.864], ["Mg", 0.5792, 0.5744, 0.8158], ["O", 0.2851, 0.9585, 0.2279], ["O", 0.449, 0.951, 0.6308], ["O", 0.7586, 0.0084, 0.2744], ["Mg", 0.6988, 0.894, 0.387], ["O", 0.8126, 0.6392, 0.8035], ["O", 0.8558, 0.7879, 0.3891], ["Mg", 0.0928, 0.4969, 0.6156], ["Nb", 0.8948, 0.7155, 0.5323], ["O", 0.4447, 0.3375, 0.5048], ["O", 0.1956, 0.3901, 0.8949], ["O", 0.8548, 0.8355, 0.6308], ["Mg", 0.339, 0.5222, 0.1972], ["Mg", 0.9071, 0.2403, 0.667], ["O", 0.0228, 0.461, 0.4564], ["O", 0.1631, 0.1991, 0.4158], ["O", 0.8776, 0.735, 0.035], ["Mg", 0.1654, 0.8157, 0.5713], ["Mg", 0.6155, 0.0232, 0.6327], ["O", 0.0272, 0.3622, 0.712], ["O", 0.3454, 0.5492, 0.0136], ["Mg", 0.4651, 0.4484, 0.3784], ["O", 0.4161, 0.0794, 0.4092], ["Mg", 0.4909, 0.8556, 0.7678], ["Mg", 0.2608, 0.3498, 0.4442], ["O", 0.595, 0.1288, 0.9345], ["Nb", 0.2955, 0.648, 0.7756], ["Mg", 0.2708, 0.7988, 0.2878], ["O", 0.1722, 0.4572, 0.1565], ["Mg", 0.1682, 0.541, 0.9928], ["O", 0.6041, 0.4656, 0.6711], ["Mg", 0.4636, 0.9422, 0.2215], ["O", 0.9688, 0.5822, 0.2211], ["Mg", 0.5955, 0.5129, 0.0706], ["Mg", 0.2722, 0.1133, 0.3116], ["Nb", 0.8841, 0.3772, 0.4229], ["O", 0.3805, 0.016, 0.8606], ["O", 0.2847, 0.5116, 0.3704], ["O", 0.0806, 0.9988, 0.9578], ["O", 0.2564, 0.1491, 0.6394], ["O", 0.5097, 0.6065, 0.4472], ["O", 0.3586, 0.2693, 0.0337], ["Mg", 0.0179, 0.8603, 0.3394], ["Mg", 0.8084, 0.8652, 0.1879], ["O", 0.5316, 0.4759, 0.223], ["O", 0.5882, 0.7184, 0.7175], ["O", 0.4084, 0.5267, 0.7935], ["Mg", 0.7061, 0.0866, 0.1321], ["Mg", 0.5387, 0.6913, 0.2973], ["O", 0.9829, 0.8978, 0.1737], ["O", 0.6903, 0.7303, 0.2109], ["O", 0.1854, 0.7878, 0.0453], ["Mg", 0.0275, 0.1915, 0.3121], ["Mg", 0.2211, 0.8878, 0.9023], ["O", 0.3835, 0.2994, 0.7862], ["Mg", 0.6349, 0.7854, 0.0541], ["Mg", 0.7558, 0.1293, 0.395], ["Mg", 0.1126, 0.5577, 0.3159], ["O", 0.9318, 0.3277, 0.2697], ["O", 0.6431, 0.9456, 0.7856], ["O", 0.8685, 0.9285, 0.8424], ["O", 0.6918, 0.2629, 0.1253], ["Mg", 0.8985, 0.9917, 0.5605], ["O", 0.0514, 0.9377, 0.4859], ["O", 0.788, 0.1622, 0.7719], ["Mg", 0.4775, 0.0131, 0.0004], ["Mg", 0.8032, 0.3135, 0.0055], ["O", 0.8444, 0.1183, 0.0042], ["Mg", 0.624, 0.3137, 0.5591], ["Mg", 0.1171, 0.1016, 0.5439], ["O", 0.9097, 0.196, 0.444], ["O", 0.5382, 0.3973, 0.9584], ["Nb", 0.7495, 0.0545, 0.8781], ["Mg", 0.2335, 0.2896, 0.1525], ["O", 0.9957, 0.5433, 0.9842], ["O", 0.8051, 0.3518, 0.5764], ["O", 0.6469, 0.2625, 0.3804], ["O", 0.1698, 0.8961, 0.7339], ["O", 0.5191, 0.0953, 0.1585], ["O", 0.2477, 0.4231, 0.6107], ["O", 0.2921, 0.8128, 0.4518], ["O", 0.3486, 0.2808, 0.2812], ["Mg", 0.5353, 0.2464, 0.0585], ["Mg", 0.0259, 0.9838, 0.7858], ["Mg", 0.3029, 0.0055, 0.7115], ["O", 0.2873, 0.6814, 0.6249], ["Mg", 0.4859, 0.1604, 0.8024], ["O", 0.9806, 0.311, 0.0166], ["Nb", 0.3673, 0.3911, 0.9261], ["O", 0.0491, 0.6718, 0.5689], ["O", 0.9937, 0.0927, 0.6631], ["O", 0.1238, 0.1451, 0.1737], ["O", 0.1184, 0.7319, 0.295], ["O", 0.7874, 0.6015, 0.5691], ["Mg", 0.7839, 0.4757, 0.7057], ["Mg", 0.9205, 0.9049, 0.0006], ["O", 0.731, 0.0082, 0.5125], ["Mg", 0.6082, 0.6151, 0.5817], ["Mg", 0.4218, 0.4141, 0.6575], ["Mg", 0.3577, 0.7345, 0.052], ["Mg", 0.9892, 0.4337, 0.1377], ["Mg", 0.0384, 0.7204, 0.1381], ["Mg", 0.1463, 0.9603, 0.1244], ["Mg", 0.0081, 0.3986, 0.8761], ["Nb", 0.8329, 0.5894, 0.9566], ["O", 0.7718, 0.4799, 0.3569]]}, "run_times": ["r²SCAN and HSE06 on the channel's crystal in our DFT code (4 atoms): 11 s on 16 vCPUs (Intel Xeon).", "melt, quench and vibrations of the glass with PET-MAD, 6 runs (125 atoms): 2,268 to 2,381 s each on 4 vCPUs (AMD EPYC).", "r²SCAN relaxation of the glass in our DFT code, 6 runs (125 atoms): 158 to 848 s each on 16 vCPUs (Intel Xeon).", "levels of the glass in our DFT code, once with HSE06 and twice with dielectric-dependent PBE0, 6 runs (125 atoms): 310 to 612 s each on 16 vCPUs (AMD EPYC, Intel Xeon).", "melt and quench of the insulator on the channel with PET-MAD, 10 runs (308 atoms): 789 to 1,964 s each on 16 vCPUs (AMD EPYC, Intel Xeon).", "r²SCAN relaxation of the stack in our DFT code, 10 runs (398 atoms): 282 to 803 s each on 16 vCPUs (AMD EPYC, Intel Xeon)."]}